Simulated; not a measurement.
{"formula": "KSr(BH4)3", "space_group": "Pna2_1", "property": "Raman spectrum", "method": {"name": "harmonic modes at Γ, from force constants, Born charges and Raman tensors by perturbation theory in r²SCAN, with Placzek's formula for a powder's areas at 532 nm and 300 K, off resonance", "program": "The DFT code, with our own scripts for the modes, their symmetries and their areas", "known_error": "In our tests on 40 insulators, half of 110 measured Raman lines were met within 1.4%, and nine in ten within 7%; the line of largest area was the one that is measured strongest in 8 of 10 crystals (whose spectra we took from memory), and no efficiency was set against a measured one."}, "notes": ["Strongest means of largest area. Widths aren't calculated, and a narrow line may stand taller.", "Only a few kinds of bond are examined in naming a mode's motion, so it may also stretch others.", "Polar modes are given at their transverse frequencies, with only the Raman area that is scattered within about 15 cm⁻¹ of those. Their longitudinal and oblique waves scatter at other frequencies, and are left out of the lines, the total and the shares.", "Stability away from Γ wasn't calculated.", "The remaining notes are on the crystal's structure and ground state.", "The gap in r²SCAN is typically 20 to 30% too narrow, by our tests."], "caution": "The crystal's structure or ground state is in some doubt; see the notes after the results.", "values": {"lines_allowed_by_symmetry": 201, "strongest_line_cm-1": 2367, "strongest_line_percent_of_area": 35, "strongest_line_efficiency_1e-9_per_cm_per_sr": 190, "total_efficiency_1e-9_per_cm_per_sr": 540, "lines": [{"frequency_cm-1": 40, "symmetry": "A2", "area_percent_of_strongest": null, "kinetic_energy_and_motion": "K 43%, Sr 31%, B 15%"}, {"frequency_cm-1": 47, "symmetry": "A1", "area_percent_of_strongest": null, "kinetic_energy_and_motion": "Sr 56%, B 19%, K 15%"}, {"frequency_cm-1": 48, "symmetry": "B2", "area_percent_of_strongest": null, "kinetic_energy_and_motion": "K 60%, Sr 27%"}, {"frequency_cm-1": 55, "symmetry": "B1", "area_percent_of_strongest": "<1", "kinetic_energy_and_motion": "K 59%, Sr 26%"}, {"frequency_cm-1": 58, "symmetry": "A1", "area_percent_of_strongest": 3, "kinetic_energy_and_motion": "K 60%, B 21%, H 15%"}, {"frequency_cm-1": 59, "symmetry": "A2", "area_percent_of_strongest": "<1", "kinetic_energy_and_motion": "Sr 43%, K 38%"}, {"frequency_cm-1": 65, "symmetry": "A2", "area_percent_of_strongest": "<1", "kinetic_energy_and_motion": "Sr 32%, K 28%, B 23%"}, {"frequency_cm-1": 69, "symmetry": "B1", "area_percent_of_strongest": "<1", "kinetic_energy_and_motion": "K 60%, Sr 17%"}, {"frequency_cm-1": 71, "symmetry": "B2", "area_percent_of_strongest": "<1", "kinetic_energy_and_motion": "K 43%, H 25%, Sr 24%"}, {"frequency_cm-1": 74, "symmetry": "A2", "area_percent_of_strongest": "<1", "kinetic_energy_and_motion": "Sr 52%, K 30%"}, {"frequency_cm-1": 76, "symmetry": "A1", "area_percent_of_strongest": "<1", "kinetic_energy_and_motion": "K 50%, Sr 23%, B 16%"}, {"frequency_cm-1": 79, "symmetry": "A2", "area_percent_of_strongest": "<1", "kinetic_energy_and_motion": "K 79%"}, {"frequency_cm-1": 80, "symmetry": "B1", "area_percent_of_strongest": "<1", "kinetic_energy_and_motion": "K 47%, Sr 20%, H 17%"}, {"frequency_cm-1": 81, "symmetry": "B2", "area_percent_of_strongest": "<1", "kinetic_energy_and_motion": "K 57%, Sr 26%"}, {"frequency_cm-1": 86, "symmetry": "A2", "area_percent_of_strongest": "<1", "kinetic_energy_and_motion": "Sr 41%, K 28%, B 17%"}, {"frequency_cm-1": 89, "symmetry": "B1", "area_percent_of_strongest": "<1", "kinetic_energy_and_motion": "Sr 46%, B 22%, K 19%"}, {"frequency_cm-1": 91, "symmetry": "A1", "area_percent_of_strongest": "<1", "kinetic_energy_and_motion": "K 80%"}, {"frequency_cm-1": 91, "symmetry": "B2", "area_percent_of_strongest": "<1", "kinetic_energy_and_motion": "K 67%, Sr 21%"}, {"frequency_cm-1": 94, "symmetry": "A1", "area_percent_of_strongest": "<1", "kinetic_energy_and_motion": "Sr 31%, B 29%, K 25%"}, {"frequency_cm-1": 100, "symmetry": "B2", "area_percent_of_strongest": "<1", "kinetic_energy_and_motion": "Sr 50%, H 20%, B 17%"}, {"frequency_cm-1": 103, "symmetry": "B1", "area_percent_of_strongest": "<1", "kinetic_energy_and_motion": "B 39%, H 25%, K 25%"}, {"frequency_cm-1": 111, "symmetry": "A2", "area_percent_of_strongest": "<1", "kinetic_energy_and_motion": "B 34%, Sr 27%, K 23%"}, {"frequency_cm-1": 112, "symmetry": "A1", "area_percent_of_strongest": "<1", "kinetic_energy_and_motion": "Sr 55%, K 18%, B 16%"}, {"frequency_cm-1": 121, "symmetry": "B1", "area_percent_of_strongest": "<1", "kinetic_energy_and_motion": "K 36%, Sr 32%, B 19%"}, {"frequency_cm-1": 128, "symmetry": "A1", "area_percent_of_strongest": "<1", "kinetic_energy_and_motion": "H 44%, B 30%"}, {"frequency_cm-1": 131, "symmetry": "B2", "area_percent_of_strongest": 1, "kinetic_energy_and_motion": "H 54%, B 38%"}, {"frequency_cm-1": 134, "symmetry": "A1", "area_percent_of_strongest": "<1", "kinetic_energy_and_motion": "B 58%, H 29%; shifts BH₄ groups"}, {"frequency_cm-1": 134, "symmetry": "B1", "area_percent_of_strongest": "<1", "kinetic_energy_and_motion": "B 47%, H 33%, Sr 17%; shifts BH₄ groups"}, {"frequency_cm-1": 135, "symmetry": "A2", "area_percent_of_strongest": "<1", "kinetic_energy_and_motion": "H 74%; turns BH₄ groups"}, {"frequency_cm-1": 143, "symmetry": "A2", "area_percent_of_strongest": "<1", "kinetic_energy_and_motion": "H 39%, B 36%, Sr 18%"}, {"frequency_cm-1": 143, "symmetry": "B2", "area_percent_of_strongest": "<1", "kinetic_energy_and_motion": "B 46%, H 42%; shifts BH₄ groups"}, {"frequency_cm-1": 145, "symmetry": "B1", "area_percent_of_strongest": "<1", "kinetic_energy_and_motion": "B 52%, H 31%; shifts BH₄ groups"}, {"frequency_cm-1": 148, "symmetry": "A1", "area_percent_of_strongest": "<1", "kinetic_energy_and_motion": "B 56%, H 25%, Sr 18%; shifts BH₄ groups"}, {"frequency_cm-1": 156, "symmetry": "B2", "area_percent_of_strongest": "<1", "kinetic_energy_and_motion": "Sr 42%, H 27%, B 17%"}, {"frequency_cm-1": 157, "symmetry": "A2", "area_percent_of_strongest": "<1", "kinetic_energy_and_motion": "B 47%, H 45%; shifts BH₄ groups"}, {"frequency_cm-1": 161, "symmetry": "B1", "area_percent_of_strongest": "<1", "kinetic_energy_and_motion": "H 55%, Sr 24%"}, {"frequency_cm-1": 163, "symmetry": "B2", "area_percent_of_strongest": "<1", "kinetic_energy_and_motion": "H 51%, B 30%, Sr 16%"}, {"frequency_cm-1": 166, "symmetry": "A1", "area_percent_of_strongest": 2, "kinetic_energy_and_motion": "H 54%, B 40%"}, {"frequency_cm-1": 176, "symmetry": "B1", "area_percent_of_strongest": "<1", "kinetic_energy_and_motion": "B 54%, H 42%; shifts BH₄ groups"}, {"frequency_cm-1": 179, "symmetry": "B2", "area_percent_of_strongest": "<1", "kinetic_energy_and_motion": "B 65%, H 30%; shifts BH₄ groups"}, {"frequency_cm-1": 182, "symmetry": "A2", "area_percent_of_strongest": "<1", "kinetic_energy_and_motion": "B 52%, H 36%; shifts BH₄ groups"}, {"frequency_cm-1": 185, "symmetry": "A1", "area_percent_of_strongest": 1, "kinetic_energy_and_motion": "H 82%; turns BH₄ groups"}, {"frequency_cm-1": 190, "symmetry": "B1", "area_percent_of_strongest": "<1", "kinetic_energy_and_motion": "B 44%, H 39%; shifts BH₄ groups"}, {"frequency_cm-1": 190, "symmetry": "B2", "area_percent_of_strongest": "<1", "kinetic_energy_and_motion": "H 47%, B 41%"}, {"frequency_cm-1": 192, "symmetry": "A2", "area_percent_of_strongest": "<1", "kinetic_energy_and_motion": "H 65%, B 28%"}, {"frequency_cm-1": 200, "symmetry": "A1", "area_percent_of_strongest": "<1", "kinetic_energy_and_motion": "B 59%, H 29%; shifts BH₄ groups"}, {"frequency_cm-1": 202, "symmetry": "B2", "area_percent_of_strongest": "<1", "kinetic_energy_and_motion": "H 60%, B 32%"}, {"frequency_cm-1": 203, "symmetry": "A2", "area_percent_of_strongest": 2, "kinetic_energy_and_motion": "H 55%, B 39%"}, {"frequency_cm-1": 206, "symmetry": "B1", "area_percent_of_strongest": "<1", "kinetic_energy_and_motion": "H 58%, B 30%"}, {"frequency_cm-1": 207, "symmetry": "B2", "area_percent_of_strongest": "<1", "kinetic_energy_and_motion": "H 58%, B 37%"}, {"frequency_cm-1": 217, "symmetry": "A1", "area_percent_of_strongest": 1, "kinetic_energy_and_motion": "B 59%, H 39%; shifts BH₄ groups"}, {"frequency_cm-1": 220, "symmetry": "B1", "area_percent_of_strongest": "<1", "kinetic_energy_and_motion": "B 58%, H 29%; shifts BH₄ groups"}, {"frequency_cm-1": 220, "symmetry": "A2", "area_percent_of_strongest": "<1", "kinetic_energy_and_motion": "H 54%, B 45%; shifts BH₄ groups"}, {"frequency_cm-1": 230, "symmetry": "B2", "area_percent_of_strongest": "<1", "kinetic_energy_and_motion": "B 72%, H 25%; shifts BH₄ groups"}, {"frequency_cm-1": 239, "symmetry": "A2", "area_percent_of_strongest": "<1", "kinetic_energy_and_motion": "B 72%, H 26%; shifts BH₄ groups"}, {"frequency_cm-1": 244, "symmetry": "A1", "area_percent_of_strongest": "<1", "kinetic_energy_and_motion": "H 95%; turns BH₄ groups"}, {"frequency_cm-1": 246, "symmetry": "B1", "area_percent_of_strongest": "<1", "kinetic_energy_and_motion": "H 80%, B 19%; turns BH₄ groups"}, {"frequency_cm-1": 248, "symmetry": "B1", "area_percent_of_strongest": "<1", "kinetic_energy_and_motion": "B 54%, H 43%; shifts BH₄ groups"}, {"frequency_cm-1": 253, "symmetry": "A1", "area_percent_of_strongest": "<1", "kinetic_energy_and_motion": "B 68%, H 29%; shifts BH₄ groups"}, {"frequency_cm-1": 254, "symmetry": "B2", "area_percent_of_strongest": "<1", "kinetic_energy_and_motion": "B 60%, H 38%; shifts BH₄ groups"}, {"frequency_cm-1": 264, "symmetry": "A2", "area_percent_of_strongest": "<1", "kinetic_energy_and_motion": "B 64%, H 32%; shifts BH₄ groups"}, {"frequency_cm-1": 269, "symmetry": "A1", "area_percent_of_strongest": "<1", "kinetic_energy_and_motion": "B 64%, H 33%; shifts BH₄ groups"}, {"frequency_cm-1": 286, "symmetry": "A2", "area_percent_of_strongest": "<1", "kinetic_energy_and_motion": "B 68%, H 29%; shifts BH₄ groups"}, {"frequency_cm-1": 290, "symmetry": "B2", "area_percent_of_strongest": "<1", "kinetic_energy_and_motion": "B 69%, H 27%; shifts BH₄ groups"}, {"frequency_cm-1": 294, "symmetry": "B1", "area_percent_of_strongest": "<1", "kinetic_energy_and_motion": "B 66%, H 31%; shifts BH₄ groups"}, {"frequency_cm-1": 295, "symmetry": "A1", "area_percent_of_strongest": "<1", "kinetic_energy_and_motion": "B 67%, H 29%; shifts BH₄ groups"}, {"frequency_cm-1": 297, "symmetry": "B1", "area_percent_of_strongest": "<1", "kinetic_energy_and_motion": "B 61%, H 36%; shifts BH₄ groups"}, {"frequency_cm-1": 326, "symmetry": "A2", "area_percent_of_strongest": "<1", "kinetic_energy_and_motion": "H 60%, B 40%"}, {"frequency_cm-1": 327, "symmetry": "A1", "area_percent_of_strongest": "<1", "kinetic_energy_and_motion": "H 90%; turns BH₄ groups"}, {"frequency_cm-1": 332, "symmetry": "B1", "area_percent_of_strongest": "<1", "kinetic_energy_and_motion": "H 86%; turns BH₄ groups"}, {"frequency_cm-1": 333, "symmetry": "B2", "area_percent_of_strongest": "<1", "kinetic_energy_and_motion": "H 93%; turns BH₄ groups"}, {"frequency_cm-1": 340, "symmetry": "A2", "area_percent_of_strongest": "<1", "kinetic_energy_and_motion": "H 61%, B 38%"}, {"frequency_cm-1": 340, "symmetry": "B2", "area_percent_of_strongest": "<1", "kinetic_energy_and_motion": "B 59%, H 40%; shifts BH₄ groups"}, {"frequency_cm-1": 366, "symmetry": "A2", "area_percent_of_strongest": "<1", "kinetic_energy_and_motion": "H 89%; turns BH₄ groups"}, {"frequency_cm-1": 368, "symmetry": "A1", "area_percent_of_strongest": "<1", "kinetic_energy_and_motion": "H 88%; turns BH₄ groups"}, {"frequency_cm-1": 371, "symmetry": "B2", "area_percent_of_strongest": "<1", "kinetic_energy_and_motion": "H 79%, B 20%; turns BH₄ groups"}, {"frequency_cm-1": 373, "symmetry": "B1", "area_percent_of_strongest": "<1", "kinetic_energy_and_motion": "H 84%, B 15%; turns BH₄ groups"}, {"frequency_cm-1": 436, "symmetry": "B2", "area_percent_of_strongest": "<1", "kinetic_energy_and_motion": "H 93%; turns BH₄ groups"}, {"frequency_cm-1": 437, "symmetry": "A2", "area_percent_of_strongest": "<1", "kinetic_energy_and_motion": "H 95%; turns BH₄ groups"}, {"frequency_cm-1": 437, "symmetry": "A1", "area_percent_of_strongest": "<1", "kinetic_energy_and_motion": "H 96%; turns BH₄ groups"}, {"frequency_cm-1": 438, "symmetry": "B1", "area_percent_of_strongest": "<1", "kinetic_energy_and_motion": "H 94%; turns BH₄ groups"}, {"frequency_cm-1": 450, "symmetry": "A2", "area_percent_of_strongest": "<1", "kinetic_energy_and_motion": "H 95%; turns BH₄ groups"}, {"frequency_cm-1": 451, "symmetry": "A1", "area_percent_of_strongest": "<1", "kinetic_energy_and_motion": "H 94%; turns BH₄ groups"}, {"frequency_cm-1": 452, "symmetry": "B1", "area_percent_of_strongest": "<1", "kinetic_energy_and_motion": "H 95%; turns BH₄ groups"}, {"frequency_cm-1": 452, "symmetry": "B2", "area_percent_of_strongest": "<1", "kinetic_energy_and_motion": "H 94%; turns BH₄ groups"}, {"frequency_cm-1": 463, "symmetry": "A2", "area_percent_of_strongest": "<1", "kinetic_energy_and_motion": "H 96%; turns BH₄ groups"}, {"frequency_cm-1": 465, "symmetry": "B2", "area_percent_of_strongest": "<1", "kinetic_energy_and_motion": "H 96%; turns BH₄ groups"}, {"frequency_cm-1": 471, "symmetry": "A1", "area_percent_of_strongest": "<1", "kinetic_energy_and_motion": "H 97%; turns BH₄ groups"}, {"frequency_cm-1": 471, "symmetry": "B1", "area_percent_of_strongest": "<1", "kinetic_energy_and_motion": "H 96%; turns BH₄ groups"}, {"frequency_cm-1": 503, "symmetry": "B1", "area_percent_of_strongest": "<1", "kinetic_energy_and_motion": "H 96%; turns BH₄ groups"}, {"frequency_cm-1": 503, "symmetry": "A1", "area_percent_of_strongest": "<1", "kinetic_energy_and_motion": "H 96%; turns BH₄ groups"}, {"frequency_cm-1": 507, "symmetry": "A2", "area_percent_of_strongest": "<1", "kinetic_energy_and_motion": "H 95%; turns BH₄ groups"}, {"frequency_cm-1": 507, "symmetry": "B2", "area_percent_of_strongest": "<1", "kinetic_energy_and_motion": "H 95%; turns BH₄ groups"}, {"frequency_cm-1": 1074, "symmetry": "A1", "area_percent_of_strongest": "<1", "kinetic_energy_and_motion": "H 84%, B 16%; bends BH₄ groups"}, {"frequency_cm-1": 1075, "symmetry": "B1", "area_percent_of_strongest": "<1", "kinetic_energy_and_motion": "H 84%, B 16%; bends BH₄ groups"}, {"frequency_cm-1": 1076, "symmetry": "A2", "area_percent_of_strongest": "<1", "kinetic_energy_and_motion": "H 84%, B 16%; bends BH₄ groups"}, {"frequency_cm-1": 1076, "symmetry": "B2", "area_percent_of_strongest": "<1", "kinetic_energy_and_motion": "H 84%, B 16%; bends BH₄ groups"}, {"frequency_cm-1": 1089, "symmetry": "A1", "area_percent_of_strongest": "<1", "kinetic_energy_and_motion": "H 85%, B 15%; bends BH₄ groups"}, {"frequency_cm-1": 1089, "symmetry": "B1", "area_percent_of_strongest": "<1", "kinetic_energy_and_motion": "H 84%, B 16%; bends BH₄ groups"}, {"frequency_cm-1": 1090, "symmetry": "B2", "area_percent_of_strongest": "<1", "kinetic_energy_and_motion": "H 85%, B 15%; bends BH₄ groups"}, {"frequency_cm-1": 1090, "symmetry": "A2", "area_percent_of_strongest": "<1", "kinetic_energy_and_motion": "H 84%, B 16%; bends BH₄ groups"}, {"frequency_cm-1": 1092, "symmetry": "A1", "area_percent_of_strongest": "<1", "kinetic_energy_and_motion": "H 84%, B 16%; bends BH₄ groups"}, {"frequency_cm-1": 1094, "symmetry": "B1", "area_percent_of_strongest": "<1", "kinetic_energy_and_motion": "H 85%, B 15%; bends BH₄ groups"}, {"frequency_cm-1": 1096, "symmetry": "B2", "area_percent_of_strongest": "<1", "kinetic_energy_and_motion": "H 85%, B 15%; bends BH₄ groups"}, {"frequency_cm-1": 1097, "symmetry": "A2", "area_percent_of_strongest": "<1", "kinetic_energy_and_motion": "H 85%, B 15%; bends BH₄ groups"}, {"frequency_cm-1": 1098, "symmetry": "A1", "area_percent_of_strongest": "<1", "kinetic_energy_and_motion": "H 84%, B 16%; bends BH₄ groups"}, {"frequency_cm-1": 1099, "symmetry": "B1", "area_percent_of_strongest": "<1", "kinetic_energy_and_motion": "H 84%, B 16%; bends BH₄ groups"}, {"frequency_cm-1": 1099, "symmetry": "A2", "area_percent_of_strongest": "<1", "kinetic_energy_and_motion": "H 85%, B 15%; bends BH₄ groups"}, {"frequency_cm-1": 1102, "symmetry": "A1", "area_percent_of_strongest": "<1", "kinetic_energy_and_motion": "H 85%, B 15%; bends BH₄ groups"}, {"frequency_cm-1": 1102, "symmetry": "B1", "area_percent_of_strongest": "<1", "kinetic_energy_and_motion": "H 85%, B 15%; bends BH₄ groups"}, {"frequency_cm-1": 1102, "symmetry": "B2", "area_percent_of_strongest": "<1", "kinetic_energy_and_motion": "H 85%, B 15%; bends BH₄ groups"}, {"frequency_cm-1": 1103, "symmetry": "B2", "area_percent_of_strongest": "<1", "kinetic_energy_and_motion": "H 85%, B 15%; bends BH₄ groups"}, {"frequency_cm-1": 1104, "symmetry": "A2", "area_percent_of_strongest": "<1", "kinetic_energy_and_motion": "H 85%, B 15%; bends BH₄ groups"}, {"frequency_cm-1": 1144, "symmetry": "B2", "area_percent_of_strongest": "<1", "kinetic_energy_and_motion": "H 86%; bends BH₄ groups"}, {"frequency_cm-1": 1145, "symmetry": "A1", "area_percent_of_strongest": "<1", "kinetic_energy_and_motion": "H 86%; bends BH₄ groups"}, {"frequency_cm-1": 1145, "symmetry": "A2", "area_percent_of_strongest": "<1", "kinetic_energy_and_motion": "H 86%; bends BH₄ groups"}, {"frequency_cm-1": 1146, "symmetry": "B1", "area_percent_of_strongest": "<1", "kinetic_energy_and_motion": "H 86%; bends BH₄ groups"}, {"frequency_cm-1": 1174, "symmetry": "A1", "area_percent_of_strongest": "<1", "kinetic_energy_and_motion": "H 84%, B 16%; bends BH₄ groups"}, {"frequency_cm-1": 1174, "symmetry": "B1", "area_percent_of_strongest": "<1", "kinetic_energy_and_motion": "H 84%, B 16%; bends BH₄ groups"}, {"frequency_cm-1": 1179, "symmetry": "B2", "area_percent_of_strongest": "<1", "kinetic_energy_and_motion": "H 85%, B 15%; bends BH₄ groups"}, {"frequency_cm-1": 1180, "symmetry": "A2", "area_percent_of_strongest": "<1", "kinetic_energy_and_motion": "H 85%; bends BH₄ groups"}, {"frequency_cm-1": 1195, "symmetry": "A2", "area_percent_of_strongest": "<1", "kinetic_energy_and_motion": "H 85%; bends BH₄ groups"}, {"frequency_cm-1": 1195, "symmetry": "A1", "area_percent_of_strongest": "<1", "kinetic_energy_and_motion": "H 85%; bends BH₄ groups"}, {"frequency_cm-1": 1197, "symmetry": "B2", "area_percent_of_strongest": "<1", "kinetic_energy_and_motion": "H 86%; bends BH₄ groups"}, {"frequency_cm-1": 1200, "symmetry": "B1", "area_percent_of_strongest": "<1", "kinetic_energy_and_motion": "H 86%; bends BH₄ groups"}, {"frequency_cm-1": 1207, "symmetry": "A1", "area_percent_of_strongest": "<1", "kinetic_energy_and_motion": "H 88%; bends BH₄ groups"}, {"frequency_cm-1": 1208, "symmetry": "B1", "area_percent_of_strongest": "<1", "kinetic_energy_and_motion": "H 88%; bends BH₄ groups"}, {"frequency_cm-1": 1212, "symmetry": "B2", "area_percent_of_strongest": "<1", "kinetic_energy_and_motion": "H 89%; bends BH₄ groups"}, {"frequency_cm-1": 1212, "symmetry": "A2", "area_percent_of_strongest": "<1", "kinetic_energy_and_motion": "H 89%; bends BH₄ groups"}, {"frequency_cm-1": 1232, "symmetry": "A2", "area_percent_of_strongest": "<1", "kinetic_energy_and_motion": "H 100%; bends BH₄ groups"}, {"frequency_cm-1": 1232, "symmetry": "B2", "area_percent_of_strongest": "<1", "kinetic_energy_and_motion": "H 100%; bends BH₄ groups"}, {"frequency_cm-1": 1235, "symmetry": "A1", "area_percent_of_strongest": "<1", "kinetic_energy_and_motion": "H 100%; bends BH₄ groups"}, {"frequency_cm-1": 1235, "symmetry": "B1", "area_percent_of_strongest": "<1", "kinetic_energy_and_motion": "H 100%; bends BH₄ groups"}, {"frequency_cm-1": 1238, "symmetry": "B1", "area_percent_of_strongest": "<1", "kinetic_energy_and_motion": "H 98%; bends BH₄ groups"}, {"frequency_cm-1": 1238, "symmetry": "A1", "area_percent_of_strongest": "<1", "kinetic_energy_and_motion": "H 98%; bends BH₄ groups"}, {"frequency_cm-1": 1240, "symmetry": "B2", "area_percent_of_strongest": "<1", "kinetic_energy_and_motion": "H 98%; bends BH₄ groups"}, {"frequency_cm-1": 1240, "symmetry": "A2", "area_percent_of_strongest": "<1", "kinetic_energy_and_motion": "H 98%; bends BH₄ groups"}, {"frequency_cm-1": 1256, "symmetry": "B2", "area_percent_of_strongest": "<1", "kinetic_energy_and_motion": "H 100%; bends BH₄ groups"}, {"frequency_cm-1": 1256, "symmetry": "A2", "area_percent_of_strongest": "<1", "kinetic_energy_and_motion": "H 100%; bends BH₄ groups"}, {"frequency_cm-1": 1257, "symmetry": "A1", "area_percent_of_strongest": 1, "kinetic_energy_and_motion": "H 100%; bends BH₄ groups"}, {"frequency_cm-1": 1257, "symmetry": "B1", "area_percent_of_strongest": "<1", "kinetic_energy_and_motion": "H 100%; bends BH₄ groups"}, {"frequency_cm-1": 1304, "symmetry": "A1", "area_percent_of_strongest": 3, "kinetic_energy_and_motion": "H 99%; bends BH₄ groups"}, {"frequency_cm-1": 1304, "symmetry": "A2", "area_percent_of_strongest": "<1", "kinetic_energy_and_motion": "H 99%; bends BH₄ groups"}, {"frequency_cm-1": 1304, "symmetry": "B1", "area_percent_of_strongest": "<1", "kinetic_energy_and_motion": "H 99%; bends BH₄ groups"}, {"frequency_cm-1": 1305, "symmetry": "B2", "area_percent_of_strongest": "<1", "kinetic_energy_and_motion": "H 99%; bends BH₄ groups"}, {"frequency_cm-1": 1317, "symmetry": "A1", "area_percent_of_strongest": 2, "kinetic_energy_and_motion": "H 100%; bends BH₄ groups"}, {"frequency_cm-1": 1317, "symmetry": "B2", "area_percent_of_strongest": "<1", "kinetic_energy_and_motion": "H 100%; bends BH₄ groups"}, {"frequency_cm-1": 1317, "symmetry": "B1", "area_percent_of_strongest": "<1", "kinetic_energy_and_motion": "H 100%; bends BH₄ groups"}, {"frequency_cm-1": 1318, "symmetry": "A2", "area_percent_of_strongest": 4, "kinetic_energy_and_motion": "H 100%; bends BH₄ groups"}, {"frequency_cm-1": 1321, "symmetry": "A2", "area_percent_of_strongest": "<1", "kinetic_energy_and_motion": "H 100%; bends BH₄ groups"}, {"frequency_cm-1": 1321, "symmetry": "B2", "area_percent_of_strongest": "<1", "kinetic_energy_and_motion": "H 100%; bends BH₄ groups"}, {"frequency_cm-1": 1322, "symmetry": "A1", "area_percent_of_strongest": 2, "kinetic_energy_and_motion": "H 100%; bends BH₄ groups"}, {"frequency_cm-1": 1322, "symmetry": "B1", "area_percent_of_strongest": "<1", "kinetic_energy_and_motion": "H 100%; bends BH₄ groups"}, {"frequency_cm-1": 2360, "symmetry": "A2", "area_percent_of_strongest": "<1", "kinetic_energy_and_motion": "H 99%; stretches B–H"}, {"frequency_cm-1": 2361, "symmetry": "B2", "area_percent_of_strongest": "<1", "kinetic_energy_and_motion": "H 99%; stretches B–H symmetrically"}, {"frequency_cm-1": 2362, "symmetry": "A1", "area_percent_of_strongest": 18, "kinetic_energy_and_motion": "H 99%; stretches B–H symmetrically"}, {"frequency_cm-1": 2363, "symmetry": "B1", "area_percent_of_strongest": "<1", "kinetic_energy_and_motion": "H 99%; stretches B–H symmetrically"}, {"frequency_cm-1": 2363, "symmetry": "B2", "area_percent_of_strongest": "<1", "kinetic_energy_and_motion": "H 99%; stretches B–H"}, {"frequency_cm-1": 2364, "symmetry": "A2", "area_percent_of_strongest": "<1", "kinetic_energy_and_motion": "H 99%; stretches B–H symmetrically"}, {"frequency_cm-1": 2364, "symmetry": "A1", "area_percent_of_strongest": 9, "kinetic_energy_and_motion": "H 98%; stretches B–H"}, {"frequency_cm-1": 2365, "symmetry": "B1", "area_percent_of_strongest": "<1", "kinetic_energy_and_motion": "H 98%; stretches B–H"}, {"frequency_cm-1": 2367, "symmetry": "A2", "area_percent_of_strongest": "<1", "kinetic_energy_and_motion": "H 98%; stretches B–H"}, {"frequency_cm-1": 2367, "symmetry": "A1", "area_percent_of_strongest": 100, "kinetic_energy_and_motion": "H 98%; stretches B–H"}, {"frequency_cm-1": 2368, "symmetry": "B1", "area_percent_of_strongest": "<1", "kinetic_energy_and_motion": "H 98%; stretches B–H"}, {"frequency_cm-1": 2368, "symmetry": "B2", "area_percent_of_strongest": "<1", "kinetic_energy_and_motion": "H 99%; stretches B–H"}, {"frequency_cm-1": 2391, "symmetry": "B2", "area_percent_of_strongest": 2, "kinetic_energy_and_motion": "H 91%; stretches B–H antisymmetrically"}, {"frequency_cm-1": 2392, "symmetry": "A1", "area_percent_of_strongest": 17, "kinetic_energy_and_motion": "H 92%; stretches B–H antisymmetrically"}, {"frequency_cm-1": 2392, "symmetry": "B1", "area_percent_of_strongest": 3, "kinetic_energy_and_motion": "H 91%; stretches B–H antisymmetrically"}, {"frequency_cm-1": 2394, "symmetry": "A2", "area_percent_of_strongest": 8, "kinetic_energy_and_motion": "H 91%; stretches B–H antisymmetrically"}, {"frequency_cm-1": 2396, "symmetry": "B1", "area_percent_of_strongest": 1, "kinetic_energy_and_motion": "H 92%; stretches B–H antisymmetrically"}, {"frequency_cm-1": 2396, "symmetry": "A2", "area_percent_of_strongest": "<1", "kinetic_energy_and_motion": "H 91%; stretches B–H antisymmetrically"}, {"frequency_cm-1": 2397, "symmetry": "A1", "area_percent_of_strongest": 2, "kinetic_energy_and_motion": "H 91%; stretches B–H antisymmetrically"}, {"frequency_cm-1": 2399, "symmetry": "B2", "area_percent_of_strongest": 3, "kinetic_energy_and_motion": "H 91%; stretches B–H antisymmetrically"}, {"frequency_cm-1": 2403, "symmetry": "A2", "area_percent_of_strongest": 1, "kinetic_energy_and_motion": "H 91%; stretches B–H antisymmetrically"}, {"frequency_cm-1": 2404, "symmetry": "A1", "area_percent_of_strongest": 8, "kinetic_energy_and_motion": "H 91%; stretches B–H antisymmetrically"}, {"frequency_cm-1": 2406, "symmetry": "A1", "area_percent_of_strongest": 6, "kinetic_energy_and_motion": "H 91%; stretches B–H antisymmetrically"}, {"frequency_cm-1": 2407, "symmetry": "B2", "area_percent_of_strongest": 2, "kinetic_energy_and_motion": "H 91%; stretches B–H antisymmetrically"}, {"frequency_cm-1": 2408, "symmetry": "B1", "area_percent_of_strongest": 1, "kinetic_energy_and_motion": "H 91%; stretches B–H antisymmetrically"}, {"frequency_cm-1": 2412, "symmetry": "B1", "area_percent_of_strongest": 4, "kinetic_energy_and_motion": "H 91%; stretches B–H antisymmetrically"}, {"frequency_cm-1": 2413, "symmetry": "A1", "area_percent_of_strongest": 3, "kinetic_energy_and_motion": "H 91%; stretches B–H antisymmetrically"}, {"frequency_cm-1": 2415, "symmetry": "A2", "area_percent_of_strongest": 2, "kinetic_energy_and_motion": "H 91%; stretches B–H antisymmetrically"}, {"frequency_cm-1": 2418, "symmetry": "B2", "area_percent_of_strongest": "<1", "kinetic_energy_and_motion": "H 91%; stretches B–H antisymmetrically"}, {"frequency_cm-1": 2420, "symmetry": "B1", "area_percent_of_strongest": 2, "kinetic_energy_and_motion": "H 90%; stretches B–H antisymmetrically"}, {"frequency_cm-1": 2421, "symmetry": "A1", "area_percent_of_strongest": 3, "kinetic_energy_and_motion": "H 90%; stretches B–H antisymmetrically"}, {"frequency_cm-1": 2422, "symmetry": "B2", "area_percent_of_strongest": 3, "kinetic_energy_and_motion": "H 90%; stretches B–H antisymmetrically"}, {"frequency_cm-1": 2422, "symmetry": "B1", "area_percent_of_strongest": 2, "kinetic_energy_and_motion": "H 90%; stretches B–H antisymmetrically"}, {"frequency_cm-1": 2426, "symmetry": "A2", "area_percent_of_strongest": "<1", "kinetic_energy_and_motion": "H 91%; stretches B–H antisymmetrically"}, {"frequency_cm-1": 2429, "symmetry": "A1", "area_percent_of_strongest": 4, "kinetic_energy_and_motion": "H 90%; stretches B–H antisymmetrically"}, {"frequency_cm-1": 2430, "symmetry": "B1", "area_percent_of_strongest": 3, "kinetic_energy_and_motion": "H 91%; stretches B–H antisymmetrically"}, {"frequency_cm-1": 2433, "symmetry": "B2", "area_percent_of_strongest": "<1", "kinetic_energy_and_motion": "H 91%; stretches B–H antisymmetrically"}, {"frequency_cm-1": 2436, "symmetry": "A2", "area_percent_of_strongest": "<1", "kinetic_energy_and_motion": "H 91%; stretches B–H antisymmetrically"}, {"frequency_cm-1": 2441, "symmetry": "B2", "area_percent_of_strongest": "<1", "kinetic_energy_and_motion": "H 91%; stretches B–H antisymmetrically"}, {"frequency_cm-1": 2442, "symmetry": "A1", "area_percent_of_strongest": 3, "kinetic_energy_and_motion": "H 91%; stretches B–H antisymmetrically"}, {"frequency_cm-1": 2443, "symmetry": "A2", "area_percent_of_strongest": "<1", "kinetic_energy_and_motion": "H 91%; stretches B–H antisymmetrically"}, {"frequency_cm-1": 2444, "symmetry": "A2", "area_percent_of_strongest": "<1", "kinetic_energy_and_motion": "H 91%; stretches B–H antisymmetrically"}, {"frequency_cm-1": 2445, "symmetry": "B2", "area_percent_of_strongest": 3, "kinetic_energy_and_motion": "H 91%; stretches B–H antisymmetrically"}, {"frequency_cm-1": 2446, "symmetry": "A2", "area_percent_of_strongest": 2, "kinetic_energy_and_motion": "H 91%; stretches B–H antisymmetrically"}, {"frequency_cm-1": 2446, "symmetry": "B1", "area_percent_of_strongest": 2, "kinetic_energy_and_motion": "H 91%; stretches B–H antisymmetrically"}, {"frequency_cm-1": 2447, "symmetry": "A1", "area_percent_of_strongest": 5, "kinetic_energy_and_motion": "H 91%; stretches B–H antisymmetrically"}, {"frequency_cm-1": 2448, "symmetry": "B2", "area_percent_of_strongest": 5, "kinetic_energy_and_motion": "H 91%; stretches B–H antisymmetrically"}, {"frequency_cm-1": 2449, "symmetry": "B1", "area_percent_of_strongest": 3, "kinetic_energy_and_motion": "H 91%; stretches B–H antisymmetrically"}], "optical_modes_by_where_symmetry_allows_them": {"Raman": "51A2", "Raman and infrared": "50A1 + 50B1 + 50B2"}, "mean_electronic_permittivity": 2.47}, "structure": {"cell": {"a": 8.133, "b": 8.059, "c": 11.247}, "sites": [["K", "4a", 0.025, 0.0084, -0.0176], ["Sr", "4a", 0.0312, 0.4959, 0.2523], ["B", "4a", 0.0594, 0.3961, 0.5138], ["B", "4a", 0.1522, 0.8282, 0.7066], ["B", "4a", 0.2536, 0.7823, 0.3169], ["H", "4a", 0.0004, 0.7059, 0.0811], ["H", "4a", 0.0509, 0.5163, -0.0248], ["H", "4a", 0.0111, 0.8015, 0.6759], ["H", "4a", 0.2077, 0.7433, 0.2178], ["H", "4a", 0.1811, 0.7066, 0.395], ["H", "4a", 0.1525, 0.9516, 0.7691], ["H", "4a", 0.1329, 0.3231, 0.435], ["H", "4a", 0.1565, 0.483, 0.5687], ["H", "4a", 0.1005, 0.2495, 0.8249], ["H", "4a", 0.2312, 0.9313, 0.3293], ["H", "4a", 0.2627, 0.3525, 0.1186], ["H", "4a", 0.2904, 0.2116, 0.262]], "relaxed_in": "r²SCAN", "starting_structure": "a calculated one from the Materials Project"}, "ground_state": {"method": "r²SCAN", "program": "dft", "energy_above_hull_meV_per_atom": 0, "magnetic_order": "none"}, "notes_on_the_results": {"notes": ["Its lines under 50 cm⁻¹ aren't counted among the strongest, in the shares or in the efficiencies. They lie close to the laser's own line, and their areas go nearly as the inverse square of an unsure frequency. As calculated, and in percent of the strongest line above 50 cm⁻¹, those areas are under 1 at 40, under 1 at 47 and under 1 at 48 cm⁻¹.", "In the vibration at 2367 cm⁻¹, with the largest move of an atom taken as 0.1 Å, the first-order changes of length include 0.00 to +0.10 Å for B–H (1.22 Å long) and −0.04 to 0.00 Å for K–H (2.65 to 3.04 Å long, and changing most at 2.75).", "For the three strongest lines above 50 cm⁻¹, the sites with at least 15% of the kinetic energy are: H10 (43%) and H5 (15%) in the A1 line at 2367 cm⁻¹; H8 (40%), H2 (24%) and H7 (19%) in the A1 line at 2362 cm⁻¹; H2 (22%) and H5 (22%) in the A1 line at 2392 cm⁻¹. An element's sites are numbered in the structure's order.", "The remaining notes are on the crystal's structure and ground state.", "The crystal's relaxation moved far from the starting structure."]}, "run_times": {"this_property": ["r²SCAN DFPT Γ-point phonons, permittivity and Born charges with their ground state (68 atoms, 18 k-points, further k-points of its own for the field's response): 3.0 min on 16 vCPUs (AMD EPYC).", "r²SCAN DFPT Raman tensors and χ⁽²⁾ with their ground state (68 atoms, 2×2×2 k-mesh, 18-point k-mesh for the density and further k-points of its own for the field's response): 84 s on 16 vCPUs (AMD EPYC).", "Together these used 71 vCPU-minutes."]}}